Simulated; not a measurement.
{"formula": "La3Rh3Ga8", "space_group": "C2/m", "property": "optical response and colour of a metal", "method": {"name": "r²SCAN", "program": "dft", "known_error": "In our tests on 21 metals, its reflectance near 633 nm missed the measured one by 4 percentage points in the median, but by 19 to 28 in copper, TiN and AuAl₂, and in an earlier test by 38 in VN."}, "notes": ["The spectrum is that of independent particles, without local fields or spin–orbit coupling. The free electrons' damping isn't calculated, but taken as 0.1 eV. The transitions between bands are smeared by 0.1 eV, and their lifetimes, which would smooth peaks and dips, are left out.", "A reflectance is a flat surface's at normal incidence, and the colour is that of its mirror reflection in daylight. They and ε are means over polarisations. The film is free-standing and has that mean ε, and the sunlight is AM1.5G. The sphere is far smaller than the wavelength, and a value for a range is a mean over photon energy.", "r²SCAN misplaces the f levels of La, so the transitions from or to them are unreliable.", "The lowest plasmon is taken as the first energy at which ε₁ rises through zero with an ε₂ under 2, or under 5 if that zero is sharp. The strongest peak of energy loss can lie far higher. Over 8 eV ε₁ often grazes zero, so the plasmon can be many eV wide, and another zero could have counted. Its energy hasn't been tested against measurement."], "structure": {"cell": {"a": 16.06, "b": 4.467, "c": 8.839, "beta": 121.91}, "sites": [["La", "2a", 0, 0, 0], ["La", "4i", 0.2892, 0, 0.3102], ["Rh", "2c", 0, 0, 0.5], ["Rh", "4i", 0.3299, 0, 0.9957], ["Ga", "4i", 0.1298, 0, 0.4173], ["Ga", "4i", 0.143, 0, 0.8485], ["Ga", "4i", 0.3522, 0, 0.7328], ["Ga", "4i", 0.4887, 0, 0.3148]], "relaxed_in": "r²SCAN", "starting_structure": "a calculated one from the Alexandria database"}, "values": {"unscreened_plasma_energy_of_free_electrons_eV": 2.8, "least_unscreened_plasma_energy_over_polarisations_eV": 1.94, "polarisation_of_plasmon_and_onset": "in the direction in which the crystal conducts best", "lowest_plasmon_eV": 13.75, "interband_onset_eV": null, "reflectance_percent": {"450 nm": 52, "550 nm": 55, "633 nm": 57, "650 nm": 57}, "permittivity_at_633_nm": {"ε1": -1.2, "ε2": 23}, "interband_ε2": {"0.5 eV": 56, "0.75 eV": 41, "1 eV": 37, "1.25 eV": 33, "1.5 eV": 31, "2 eV": 22, "3 eV": 14, "5 eV": 9.0}, "plasmonic_quality_−ε1/ε2_at_633_nm": 0.05, "colour_CIELAB": {"L*": 79, "a*": -1, "b*": 3, "C*": 4}, "sunlight_absorbed_by_an_opaque_piece_percent": 42, "daylight_through_a_10_nm_film_percent": 22, "width_of_hyperbolic_range_eV": 0.0, "absorption_of_a_small_sphere_in_water_um2_per_um3": {"400 to 700 nm": 15, "700 to 1350 nm": 4.3}, "mean_interband_ε2_from_800_to_2500_nm": 38}, "ground_state": {"method": "r²SCAN", "program": "dft", "energy_above_hull_meV_per_atom": 77, "magnetic_order": "none"}, "notes_on_the_results": {"notes": ["The free electrons' plasma energy is 2.80 eV (3.7 along b, 2.5 at 52° from a and 1.9 at 20° from c). The plasmon is given for light polarised in the direction in which the crystal conducts best. That polarisation's ε₁ first rises through zero at 0.78 eV, but with an ε₂ of 38 that is too damped to count as a plasmon. The lowest zero that is sharp, or has little loss, is the plasmon at 13.75 eV.", "For light polarised in the direction in which the crystal conducts best, the ε₂ of the transitions between bands is already over 1 at 0.3 eV, the lowest energy that is looked at, so no onset is given. A clear window, in which it stays under 1 just above the plasmon, is looked for only where the plasmon lies under 5 eV.", "At 633 nm, by axis, ε is −2.4 + 25i along b, −2.2 + 20i nearly perpendicular to the ab plane and 1.1 + 22i at 7° from a. Depending on the polarisation, the reflectance runs from 55 to 59%, a contrast of 4 points.", "The absorption of a small sphere of it in water has no strong, clear peak between 0.5 and 5 eV, but rises to 59 μm² per μm³ by 5 eV. The sphere's plasmon needs ε₁ near −3.5 and a small ε₂.", "From 0.93 eV to 2.68 eV, ε₁ is negative for one polarisation and positive for another, and that is the widest of several such stretches. But to count as hyperbolic it has to be larger in size than ε₂ in both, and no such range is 0.05 eV wide. Within that stretch it comes nearest at 2.28 eV, where ε is −6.2 + 21i along b and 2.3 + 20i at 27° from c."]}, "run_times": {"this_property": ["r²SCAN single point with independent-particle optics (14 atoms, 240 k-points, 224 bands, k·p interpolation between the k-points): 53 s on 16 vCPUs (AMD EPYC)."]}}